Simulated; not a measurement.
{"formula": "Nb13Rh3", "space_group": "Amm2", "property": "Bader charges", "method": {"name": "r²SCAN, with Bader's analysis of the density", "program": "our DFT code", "known_error": "In our tests on over 100 crystals, our DFT code's and VASP's mean charges of an element differed by 0.01 e in the median, and by about 0.3 e at most, in perchlorates, where our DFT code's match a calculation with all the electrons."}, "notes": ["Sites are numbered by element in the order of the structure's list, and are given only where an element's atoms differ by 0.05 e or more.", "A Bader charge is not an oxidation state: in a salt it's usually smaller, and in an alloy it also counts how the atoms share the space.", "Our own script averages the atoms' charges, and gives any maximum of the density on a bond between two like atoms of a non-metal or metalloid to those atoms.", "Electrons between the atoms, as in an electride, count as an atom's unless the density has a maximum there."], "values": {"mean_charges_e": {"Nb": 0.29, "Rh": -1.27}, "charges_of_unlike_sites_e": {"Nb1": 0.35, "Nb2": 0.33, "Nb3": 0.33, "Nb4": 0.19, "Nb5": 0.3, "Nb6": 0.4, "Nb7": 0.25}, "mean_basin_volumes_Å3": {"Nb": 16.5, "Rh": 19.9}}, "structure": {"cell": {"a": 6.545, "b": 9.204, "c": 9.118}, "sites": [["Nb", "2a", 0, 0, 0], ["Nb", "2a", 0, 0, 0.493], ["Nb", "2b", 0.5, 0, 0.4971], ["Nb", "4c", 0.251, 0, 0.7456], ["Nb", "4d", 0, 0.2495, 0.7463], ["Nb", "4e", 0.5, 0.2397, 0.2433], ["Nb", "8f", 0.2514, 0.2468, 0.997], ["Rh", "2b", 0.5, 0, 0.9801], ["Rh", "4c", 0.2461, 0, 0.2525]], "relaxed_in": "r²SCAN", "starting_structure": "a calculated one from the Alexandria database"}, "ground_state": {"method": "r²SCAN", "program": "our DFT code", "energy_above_hull_meV_per_atom": 43, "magnetic_order": "none"}, "run_times": {"this_property": ["Our DFT code, r²SCAN single point with Bader charges (16 atoms, 320 k-points): 31 s on 16 vCPUs (Intel Xeon)."]}}